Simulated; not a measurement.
{"formula": "Sr2GdCu2RuO8", "space_group": "P4/mbm", "property": "lattice thermal conductivity", "of": {"temperature_K": 600}, "method": {"name": "the phonons' Boltzmann equation with three-phonon, four-phonon and isotope scattering but none by electrons or spins, and wave-like tunnelling between branches, on forces from r²SCAN", "program": "The DFT code, phono3py 4.13 and FourPhonon 1.3, with our own scripts for the force constants", "known_error": "In our tests near 300 K, some in PBEsol, crystals that were too anharmonic for this method or had imaginary modes came out at 0.3 to 4 times the measured value."}, "notes": ["The crystal is taken as perfectly ordered, and any mixing of its elements on one kind of site, as in a solid solution, would usually lower the conductivity, and greatly if their masses differ widely.", "An element's sites are numbered in the order in which the structure lists them.", "The supercells' electrons are smeared by 0.2 eV, which weakens any anomaly that comes from the Fermi surface.", "Wavevectors q are in the reciprocal axes of the conventional cell.", "The remaining notes are on the crystal's structure and ground state.", "r²SCAN binds monovalent Cu in oxides too weakly against divalent Cu and the metal, by about 0.1 eV for each Cu atom in our test against measurement. So it makes Cu₂O unstable against CuO and Cu, though the real one is stable.", "Without a U, r²SCAN can turn an insulating oxide or halide with moments into a metal.", "r²SCAN can give a metal moments that are too large, or that the real one lacks, and can choose the wrong order."], "caution": "Some of these results are doubtful; see the notes after them.", "values": {"conductivity_W_per_m_K": null}, "structure": {"cell": {"a": 5.413, "c": 11.578}, "sites": [["Sr", "4f", 0, 0.5, 0.1917], ["Gd", "2c", 0, 0.5, 0.5], ["Cu", "4e", 0, 0, 0.3577], ["Ru", "2a", 0, 0, 0], ["O", "4e", 0, 0, 0.1667], ["O", "4g", 0.1848, 0.6848, 0], ["O", "8k", 0.2506, 0.7506, 0.3719]], "relaxed_in": "r²SCAN", "starting_structure": "a calculated one from the Materials Project"}, "ground_state": {"method": "r²SCAN", "program": "dft", "energy_above_hull_meV_per_atom": 6, "magnetic_order": "ferrimagnetic", "kind_of_order_is_decided_in_this_method": false}, "notes_on_the_results": {"notes": ["The conductivity isn't settled, since at 600 K the calculated widths of its phonons are on average 8.9% of their frequencies, and we trust this perturbation theory only up to 8%. The fitted force constants give no imaginary phonon.", "The solution itself came to 2.01 W/(m K), as a mean over directions. That and the figures below may be far off, and count as no values. In our tests, crystals that were too anharmonic mostly came out at 0.4 to 0.9 times their measured conductivities, but CuI at 4 times. The force constants were fitted to the forces in 50 randomly displaced supercells, without the long-range forces of Born charges, which need a gap.", "By direction, the solution came to 2.36 W/(m K) in the plane of a and b, and 1.31 along c.", "The forces are those of the ferrimagnetic state that was calculated, at 0 K. Its spins then have less symmetry than the crystal, so the fit averages the force constants over their domains, and misses the harmonic forces by 1.7%. Heat that the spins carry is left out, and so is their scattering of phonons. That scattering would lower the lattice's part, above all where the spins are disordered. In r²SCAN the crystal has no gap, or one of under 0.1 eV. Heat that electrons carry, which is most of a good metal's, is left out, and so is their scattering of phonons. In our test, InAs, InSb and black phosphorus, whose calculated gaps are under 0.1 eV, came within 13% of their measured conductivities. Cu, TiC and θ-TaN came within 15% of the lattice's part in published calculations that have that scattering, but W was 4 times as high. Al was about 2 to 3.5 times as high as published even without it. TiN, HfN, TaC and NbC, which were checked for their high values, were 4 to 9 times as high as published lattice parts.", "The heat capacity is 3.24 MJ/(m³ K). In displacements as large as classical thermal motion's, the cubic forces are 25% of the harmonic ones. The strongest bonds set that figure, which says little of a loosely held atom. Over all the modes, most of which carry little heat, the phonons' widths are on average 8.9% of their frequencies. Four-phonon collisions make 21% of the scattering of those that carry the heat.", "Half of the heat is carried by phonons below 91 cm⁻¹, and nine tenths below 509, in a spectrum that reaches 719. Half is carried by free paths of over 2.2 nm, in modes that hold 2.3% of the heat capacity. Half is carried by phonons that are faster than 2.9 km/s, and half by those that live longer than 0.90 ps. These medians follow whichever modes still carry the heat, so more scattering can raise them.", "By frequency, in steps of 100 cm⁻¹ from zero, the shares of the heat are 53, 14, 14, 5, 3 and 9%, with 2% above 600. By branch, counted from the lowest at each wavevector, the first 6 carry 14, 16, 10, 2, 7 and 1%, and the other 78 together 50%.", "These are the 8 modes with the largest shares of the heat on this mesh of 243 wavevectors, each with its number of equivalent wavevectors, its frequency, speed and lifetime, and their joint share: branch 3 at q = (1/9, 0, 0), ×4, 45 cm⁻¹, 6.3 km/s, 6.0 ps, 5.4%; branch 2 at q = (1/9, 0, 0), ×4, 25 cm⁻¹, 3.6 km/s, 12 ps, 3.5%; branch 5 at q = (1/9, 0, 1/3), ×8, 62 cm⁻¹, 4.8 km/s, 2.6 ps, 3.2%; branch 5 at q = (0, 0, 1/3), ×2, 51 cm⁻¹, 5.0 km/s, 5.5 ps, 2.6%; branch 2 at q = (1/9, 0, 1/3), ×8, 40 cm⁻¹, 3.1 km/s, 4.8 ps, 2.5%; branch 1 at q = (1/9, 0, 1/3), ×8, 36 cm⁻¹, 3.0 km/s, 4.6 ps, 2.3%; branch 1 at q = (1/9, 0, 0), ×4, 19 cm⁻¹, 2.8 km/s, 13 ps, 2.3%; branch 1 at q = (1/9, 1/9, 1/3), ×8, 44 cm⁻¹, 3.1 km/s, 4.0 ps, 1.8%. The modes nearest Γ also stand for the longer waves that the mesh misses, so their shares, and those of the lowest frequencies, depend on the mesh. The four-phonon rates are sampled at random, so the lifetime and share of a mode that is scattered mostly that way can be far off.", "It would be 20% higher without four-phonon scattering, the same with one isotope of each element, and the same by relaxation times, which treat every collision as resisting the flow. Tunnelling between modes gives 34% of it, or 0.68 W/(m K), which is left out of the shares of the heat above. Our own correction for the longest sound waves, which phono3py's mesh samples poorly, gives 8% of the conductivity. In grains of 100 nm, whose walls scatter every phonon, it is 1.89 W/(m K), or 94% as much. That includes 0.68 W/(m K) of tunnelling, which was calculated again with the walls' scattering added to the modes' widths. Of the heat in those grains, tunnelling aside, half is carried below 106 cm⁻¹ and nine tenths below 517, and the lowest three branches carry 36%. With tunnelling, the conductivity within such a grain is 2.23 W/(m K) along a, 2.23 along b and 1.22 along c. Tunnelling isn't calculated again for the mean values without four-phonon scattering and with one isotope of each element, but is held at 0.68 W/(m K).", "By the fitted force constants, the lowest optical mode at Γ is 67 cm⁻¹, moving the atoms mostly perpendicular to c, with 37% of its kinetic energy on Gd, 23% on Ru, 17% on Sr and 15% on O; and the lowest mode of the waves that double the cell, at Z, is 38 cm⁻¹, moving the atoms mostly perpendicular to c, with 44% of its kinetic energy on Gd, 26% on Cu, 16% on O (14% on O3) and 14% on Sr. Under 40 cm⁻¹ the fit can be off by tens of cm⁻¹, and can hide a weak instability. A mode can be low because its atoms are heavy, so these shares needn't show which atom is held most loosely.", "At 600 K its phonons are strongly damped. Heat then also shifts their frequencies, which is left out, and can change the value by a third or more.", "A separate calculation of its harmonic spectrum, by frozen waves, found no imaginary mode at its own wavevectors.", "The remaining notes are on the crystal's structure and ground state.", "Learned potentials relaxed some other structures of this formula and put them higher, and DFT didn't calculate them, so one may still be lower.", "The magnetic order is undecided, since the lowest states are too close to rank with confidence.", "The ground state leaves out spin–orbit coupling, which is strong on Ru, and can change or remove the moments, and with them the order and any gap."]}, "run_times": {"this_property": ["Drawing of randomly displaced supercells: 3 s on 4 vCPUs (Intel Xeon).", "r²SCAN single point, 54 runs (spin-polarised): from 78 s (84 atoms, 16 k-points) to 8.1 min (140 atoms, 3×3×3 k-mesh) on 16 vCPUs (AMD EPYC), summing to 3.1 h.", "phono3py and FourPhonon, phonon Boltzmann transport with three-phonon scattering and randomly sampled four-phonon processes, after a fit of force constants to given forces (28 atoms, 243 three-phonon q-points): 3.8 min on 16 vCPUs (Intel Xeon).", "Together these used 51 vCPU-hours."]}}